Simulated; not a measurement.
{"formula": "Ra2BiNbO6", "space_group": "R-3", "property": "band gap under pressure", "method": {"name": "r²SCAN, from cells of slightly less and more volume with the shape and atoms relaxed, at 0 K", "program": "dft", "known_error": "In our tests of r²SCAN on nine mostly stiff crystals without moments, the gap's dE/d ln V was on average 1.0 eV from the measured one and its dE/dP 7 meV per GPa, though a soft crystal's error per GPa can be many times that."}, "notes": ["The slopes leave out spin–orbit coupling, which can change them.", "The remaining notes are on the crystal's structure and ground state.", "Nearly all the compounds of Ra from which the hull is built are copies of like elements' compounds, so a missing competing phase is likelier than usual.", "With spin–orbit coupling a gap in r²SCAN is usually too narrow, so it needn't be nearer the real one than the gap without."], "caution": "Some of these results are doubtful; see the notes after them.", "values": {"gap_slope_with_pressure_meV_per_GPa": -25.1, "gap_slope_with_log_volume_eV": 3.33, "least_direct_gap_slope_with_log_volume_eV": 3.29, "hydrostatic_bulk_modulus_GPa": 133}, "structure": {"cell": {"a": 6.139, "c": 15.001}, "sites": [["Ra", "6c", 0, 0, 0.2501], ["Bi", "3a", 0, 0, 0], ["Nb", "3b", 0, 0, 0.5], ["O", "18f", 0.027, 0.4927, 0.2435]], "relaxed_in": "r²SCAN", "starting_structure": "a guess, made by putting other elements into another crystal's structure, with its cell estimated from like compounds, by learned potentials and a fit to DFT's volumes"}, "ground_state": {"method": "r²SCAN", "program": "dft", "energy_above_hull_meV_per_atom": 0, "band_gap_eV": 2.61, "band_gap_with_spin_orbit_eV": 2.18, "magnetic_order": "none"}, "notes_on_the_results": {"notes": ["With 2% less and more volume (steps of 0.02 in ln V), and the shape and atoms relaxed, the pressure changes by +2.78 and −2.53 GPa, which is a bulk modulus of 133 GPa. Each 1% of volume changes a by 0.31% and c by 0.38%.", "The r²SCAN gap changes by −70 meV when squeezed and by +63 meV when stretched, so dE/d ln V is 3.33 eV and dE/dP is −25.1 meV per GPa.", "The least direct gap changes by −70 meV when squeezed and by +62 meV when stretched, so its dE/d ln V is 3.29 eV and its dE/dP is −24.8 meV per GPa.", "Its elastic constants didn't settle whether the structure is mechanically stable, and these results are for it with its symmetry kept.", "The remaining notes are on the crystal's structure and ground state.", "Without spin–orbit coupling, a wide gap in r²SCAN of an oxide of Bi is typically within about 10% of the measured edge of absorption."]}, "run_times": {"this_property": ["r²SCAN relaxation in a fixed cell, 5 runs (10 atoms, 6×6×6 k-mesh): from 7 s (1 step) to 38 s (8 steps) on 16 vCPUs, summing to 1.9 min.", "r²SCAN single point with band energies, 3 runs (10 atoms, 4×4×4 k-mesh, bands at 43 k-points): 21 to 26 s each on 4 vCPUs (Intel Xeon), summing to 73 s.", "Together these used 35 vCPU-minutes."]}}